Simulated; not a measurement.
{"property": "capture of carriers at a defect's level", "host": "α-quartz SiO₂", "formula": "SiO2", "space_group": "P3_221", "defect": "P on a site of Si next to a vacancy of Si", "symbol": "P_Si–v_Si", "level": "(+1/0)", "series": ["Capture at the levels of P_Si–v_Si in α-quartz SiO₂", "Capture at the (+1/0) level of P_Si in α-quartz SiO₂, alone and with a neighbouring defect", "Capture at the (+1/0) level of v_Si in α-quartz SiO₂, alone and with a neighbouring defect"], "method": "Every value is calculated by DFT, and not measured, in our plane-wave PAW DFT code. Each is under its method's name: the screened hybrid HSE06; DD-r²SCAN, which is r²SCAN with a share of 1/ε∞ = 0.417 of unscreened exact exchange; the middle-range hybrid HISS; or plain r²SCAN, whose gap is too narrow. The cell has 144 sites, on r²SCAN's lattice, with one mean-value k-point and smooth cutoffs centred on 510 eV (HSE06 and HISS) and 540 eV (DD-r²SCAN and r²SCAN). Each charge's start came from a search of many sites, shapes and spins in r²SCAN and HSE06, on an earlier build. HSE06 relaxed those starts. To find two states that a downhill path joins, one charge's structure is then given the other charge and relaxed. Each method relaxed both states at those spins, and followed each along the line through the minima, with closed shells kept unpolarised. Lower electronic states were searched for at both minima's structures, and not at the other points. The points take a looser SCF tolerance than the default, which moved a test's energy by under 0.2 meV. Where the carrier leaves its orbital on the defect, the difference of the two curves is extended as a straight line. Levels have Kumagai and Oba's correction (Phys. Rev. B 89, 195205), and count from that method's own band edges. The ions beyond the cell are added, as a second vibration that a point charge displaces, to the relaxation energies, Huang–Rhys factors, light, barriers and cross-sections. Cross-sections follow Alkauskas, Yan and Van de Walle (Phys. Rev. B 90, 075202), on each method's anharmonic curves. All take HSE06's electron–phonon coupling with the bands within 26 meV of the edge, uncorrected for the cell's charge, and a point charge's Sommerfeld factor at HSE06's harmonic mean mass. That analysis is by our own code. There is no spin–orbit coupling, dispersion term, vibrational entropy or narrowing of the gap by vibrations.", "lab_check": {"result": "This kind missed most of the marks that were set before it was compared with measurements. Only its levels passed. The figures are HSE06's, mostly for Si, Ge and GaN, and no gate oxide or silicon nitride was checked.", "levels": "Passed in HSE06 and DD-r²SCAN, and missed in the other two. 55 of 57 were found, and missed by 0.13 eV on average (10% of the gap), and by up to 0.67. DD-r²SCAN's missed by 0.13, HISS's by 0.18 and r²SCAN's by 0.28. Differences within a host missed by 0.14 eV, which is 90% of their mean size, though those over 0.2 eV had the right sign in 93% of pairs. The only three in oxides (Ga₂O₃ and ZnO) were all about 0.4 eV too shallow (34 to 71% of their depth). HSE06's gaps of GaN and AlN are 8% too narrow, and the other hybrids' 5 to 16% too wide. Oxides' gaps may be further off.", "relaxation_energies": "Missed. 20 were too large by 0.17 eV on average (53% of the measured mean), as an offset and not a factor, and the other hybrids' were larger still. In GaN about 0.07 eV of that comes from how the measured ones are defined. Changes within a host were good to 28%, and those over 0.1 eV had the right sign in 96% of pairs. Ten phonon energies were 37% too low, largely as they leave out the ions beyond the cell.", "light": "Missed. All 16 energies were too low, by 0.45 eV on average (17%; DD-r²SCAN's missed by 12% and HISS's by 11%) and by up to 1.3 in ZnO, though changes over 0.2 eV within a host all had the right sign. Ten widths in GaN were within 11% on average, but their order was unreliable.", "cross_sections": "Missed badly. 30 of 44 got a value. The 16 that release under three times their relaxation energy were off by a median factor of 10, and by up to 10⁵. The other 14 were off by a median factor of about 6,000, and by up to 10¹⁰ or more, nearly all too low, as were all 7 at attractive centres.", "barriers": "Missed. The cross-sections' own had a value for only 11, which missed by 0.02 eV on average, or as much as their size. Of the 16 classical barriers on the curves, 8 were under 0.1 eV, and the rest were 0.12 to 2.3 eV. So a high barrier or a small cross-section here doesn't show that the real capture is slow."}, "known_error": "A random sample, of 69 levels of 25 defects, was repeated in HSE06 in a cell about twice as large, at one k-point. In gaps over 2 eV the levels moved by 0.3% of the gap on average, the relaxation energies by 1.5% of their mean and the barriers by 5% of theirs. In narrower gaps those were 1.3%, 7% and 27%, the last mostly in a few cases. Cross-sections typically moved under twofold, but at worst by over 10⁵ (in Ge). By the later, fuller set of those repeats, about one in nine distances between the minima, and one in seven Huang–Rhys factors, moved by 10% or more. Searching 26 crossings in all coordinates changed their barriers by about 20% of their mean, and lowered 5 by over 0.1 eV. In a small cell, VASP's HSE06 repeated 172 sums of the two relaxation energies to 0.3% of their mean in the wider gaps, and to 0.5% in the narrower. In one more it ended in another electronic state, and was 55% higher. A barrier that rests on an extended curve is rough. Searching 61 defects again, with three times the random moves, found a lower state at 7 of their 183 stable charges (4%).", "definitions": "Q is the mass-weighted distance along the straight line from the higher charge's minimum (x = 0) to the lower's (x = 1). A charge's relaxation energy is its energy at the other's structure above its own minimum. Its phonon energy is from the cell's curvature along Q about that minimum, and its Huang–Rhys factor counts the phonons in its relaxation. A barrier on the curves is the least classical energy at which the two states meet, with the carrier at its band's edge. Tunnelling or a crossing off the line can make a real activation energy far lower, and a repulsive centre's field adds to it. Marcus's is (released − λ)²/4λ, for the mean relaxation energy λ, where the two are within twofold. A capture is inverted if it releases more than the final charge's relaxation energy. Light's energies are vertical ones, between the level and that band's edge. They're given where they lie in the gap and both charges keep the carrier on the defect, and don't show that it glows. A width is at half height, for a Gaussian. It takes one vibration along the line for all those in the cell, and so is narrower than they would give wherever soft and stiff ones both take part. A cross-section is for direct capture by many phonons alone, into one final structure, and is the coefficient over √(3kT/m), with the density-of-states mass. It leaves out capture through excited or hydrogen-like states, other vibrations, Auger capture and light, so a real one can be far larger. The carrier is taken to be in its band, though many oxides trap holes by themselves. A host's atom between the sites, with an empty site beside it, has sometimes just swung aside by about 1 Å, with its bonds whole. A small v is a vacancy.", "notes_with_values_in_HSE06_unless_they_name_another_method": ["Some of these results are doubtful; see the notes after them."], "band_gap_eV": {"HSE06": 7.82, "DD-r²SCAN": 10.58, "HISS": 8.97, "r²SCAN": 6.61}, "level_above_valence_band_eV": {"HSE06": 2.49, "DD-r²SCAN": 4.16, "HISS": 3.1, "r²SCAN": 1.64}, "distance_between_the_minima_u½Å": {"HSE06": 8.23, "DD-r²SCAN": 8.49, "HISS": 8.38, "r²SCAN": 8.1}, "longest_move_of_an_atom_Å": {"HSE06": 1.2, "DD-r²SCAN": 1.21, "HISS": 1.2, "r²SCAN": 1.19}, "part_of_each_relaxation_energy_from_ions_beyond_the_cell_eV": 0.33, "states": [{"charge": 1, "net_spin_μB": 2, "structure_in_HSE06": "One O lies between the sites, with 2 Si at 1.67 to 1.68 Å. One Si lies between the sites, with 4 O at 1.57 to 1.80 Å. One P lies on a 4-fold site of Si, with 4 O at 1.45 to 1.57 Å. One O lies 0.84 Å from a 2-fold site of O, with 1 O at 1.19 Å. A 2-fold site of O is empty, 1.72 Å from the O, 4.79 Å from the Si and 4.06 Å from the P. A 4-fold site of Si is empty, 4.40 Å from the O, 1.52 Å from the Si and 4.41 Å from the P. A 4-fold site of Si is empty, 1.65 Å from the O, 4.56 Å from the Si and 3.08 Å from the P. A 2-fold site of O is empty, 1.35 Å from the O, 5.70 Å from the Si and 4.10 Å from the P.", "relaxation_energy_eV": {"HSE06": 2.25, "DD-r²SCAN": 2.58, "HISS": 2.54, "r²SCAN": 1.7}, "phonon_energy_meV": {"HSE06": 53, "DD-r²SCAN": 55, "HISS": 54, "r²SCAN": 52}, "Huang_Rhys_factor": {"HSE06": 39.0, "DD-r²SCAN": 44.0, "HISS": 43.0, "r²SCAN": 29.0}}, {"charge": 0, "net_spin_μB": 1, "structure_in_HSE06": "One O lies between the sites, with 2 Si at 1.67 Å. One P lies on a 4-fold site of Si, with 4 O at 1.45 to 1.58 Å. One O lies 0.72 Å from a 2-fold site of O, with 1 O at 1.32 Å. A 2-fold site of O is empty, 1.68 Å from the O, 4.07 Å from the P and 2.93 Å from the O. A 4-fold site of Si is empty, 1.63 Å from the O, 3.10 Å from the P and 1.74 Å from the O. A 2-fold site of O is empty, 1.35 Å from the O, 4.12 Å from the P and 2.26 Å from the O.", "relaxation_is_a_rough_one_from_an_extended_curve_in": "r²SCAN", "relaxation_energy_eV": {"HSE06": 4.5, "DD-r²SCAN": 4.8, "HISS": 4.67, "r²SCAN": 4.26}, "phonon_energy_meV": {"HSE06": 63, "DD-r²SCAN": 66, "HISS": 65, "r²SCAN": 62}, "Huang_Rhys_factor": {"HSE06": 68.0, "DD-r²SCAN": 70.0, "HISS": 70.0, "r²SCAN": 66.0}}], "electron_capture": {"reaction": "P_Si–v_Si(+1) + e⁻ → P_Si–v_Si(0)", "centre": "attractive", "energy_released_eV": {"HSE06": 5.33, "DD-r²SCAN": 6.42, "HISS": 5.87, "r²SCAN": 4.97}, "barrier_rests_on_an_extended_curve_in": "HSE06 and r²SCAN", "barrier_on_the_curves_eV": {"r²SCAN": "0.1 to 0.3, by where the extension begins"}, "Marcus's_barrier_eV": {"HSE06": 0.28, "DD-r²SCAN": 0.5, "HISS": 0.36}, "emitted_light_eV": {"HSE06": 0.83, "DD-r²SCAN": 1.62, "HISS": 1.21}, "its_width_at_0_K_eV": {"HSE06": 0.51, "DD-r²SCAN": 0.52, "HISS": 0.52}, "absorbed_light_that_frees_the_carrier_eV": {"HSE06": 7.58, "DD-r²SCAN": 9.0, "HISS": 8.41}, "doubts_on_the_cross_section": "An attractive centre often captures much faster through its hydrogen-like states.", "direct_multiphonon_cross_section_at_300_K_cm²": {"HSE06": 8.5e-15, "DD-r²SCAN": 8.7e-19, "HISS": 1.7e-16}, "its_range_among_the_hybrids_in_decades": 4.0, "in_HSE06": {"coupling_eV_per_u½Å": 0.023, "coupling_taken_at": "P_Si–v_Si(0)", "Sommerfeld_factor_at_300_K": 25.0, "coefficient_at_300_K_cm³_per_s": 1.4e-07, "cross_section_cm²": {"150 K": 1.5e-14, "450 K": 7.2e-15}, "its_activation_energy_near_300_K_eV": -0.02}}, "hole_capture": {"reaction": "P_Si–v_Si(0) + h⁺ → P_Si–v_Si(+1)", "centre": "neutral", "energy_released_eV": {"HSE06": 2.49, "DD-r²SCAN": 4.16, "HISS": 3.1, "r²SCAN": 1.64}, "barrier_rests_on_an_extended_curve_in": "DD-r²SCAN, HISS and r²SCAN", "barrier_on_the_curves_eV": {"HSE06": 0.03, "r²SCAN": 0.03}, "Marcus's_barrier_eV": {"HSE06": 0.06, "DD-r²SCAN": 0.01, "HISS": 0.02}, "emitted_light_eV": {"HSE06": 0.24, "DD-r²SCAN": 1.58, "HISS": 0.56}, "its_width_at_0_K_eV": {"DD-r²SCAN": 0.62}, "absorbed_light_that_frees_the_carrier_eV": {"HSE06": 6.99, "DD-r²SCAN": 8.96, "HISS": 7.77}, "no_cross_section": "No usable electron–phonon coupling was obtained."}, "agreement_between_methods": {"the_level_lies": {"in the gap's lower half": "HSE06, DD-r²SCAN, HISS and r²SCAN"}, "the_lower_barrier_on_the_curves_is": {"the hole's": "HSE06, DD-r²SCAN and HISS"}, "the_electron's_capture_is": {"inverted": "HSE06, DD-r²SCAN, HISS and r²SCAN"}, "the_hole's_capture_is": {"inverted": "HSE06, DD-r²SCAN and HISS", "not inverted": "r²SCAN"}, "range_of_λ_among_the_hybrids_as_percent_of_its_mean": 9}, "atoms_in_HSE06": {"orbital_that_takes_the_carrier": "By Löwdin's projections at x = 0.5 and one k-point, which can make like atoms differ, it has 56% on O3 (mostly p) and 34% on O2 (mostly p), and 0% on the half of the atoms that is furthest from the defect.", "bonds_and_near_distances_that_change_most_Å_from_+1_to_0": ["Si1–O11 1.802 → 3.344", "Si1–O2 3.037 → 1.692", "Si5–O11 1.771 → 1.615", "Si4–O11 1.751 → 1.608", "O3–O2 1.188 → 1.320", "O2–O4 2.986 → 3.091", "O1–O2 2.833 → 2.913", "O3–O4 3.007 → 3.086", "Si6–O12 1.639 → 1.605"], "columns": "atom | place at x = 0, in Å from the defect's middle | move to x = 1, in Å | moments at x = 0 and 1, in μB | Bader charges likewise", "nearest_atoms": ["O1 | 1.88 -1.32 0.47 | -0.02 0.06 -0.09 | 0.00 0.00 | -1.65 -1.65", "Si1 | -1.81 2.25 -2.29 | 0.68 -0.64 0.76 | 0.01 0.02 | 3.33 3.33", "O2 | -0.12 0.34 -0.64 | -0.07 0.20 0.02 | 0.96 0.27 | -0.03 -0.70", "P1 | -1.94 -0.63 2.48 | -0.04 0.00 -0.01 | 0.00 0.00 | 3.89 3.89", "O3 | 0.49 1.10 0.04 | 0.04 0.16 0.17 | 0.99 0.69 | 0.01 -0.16", "Si2 | 2.77 -1.12 1.87 | -0.04 0.08 -0.08 | 0.00 0.00 | 3.34 3.34", "O4 | -0.57 -0.86 2.05 | -0.04 -0.05 0.02 | 0.00 0.00 | -1.52 -1.52", "O5 | -2.65 -1.91 3.04 | -0.09 0.04 0.00 | 0.00 0.00 | -1.65 -1.65", "O6 | -2.90 -0.13 1.34 | -0.01 0.01 -0.04 | 0.00 0.00 | -1.63 -1.64", "O7 | -2.21 0.77 -2.65 | 0.15 -0.13 0.25 | 0.00 0.00 | -1.67 -1.67", "O8 | -2.09 0.45 3.62 | -0.03 0.03 -0.03 | 0.00 0.00 | -1.63 -1.64", "O9 | -2.28 2.72 -0.84 | 0.25 -0.18 0.26 | 0.00 0.00 | -1.67 -1.67", "O10 | -0.28 2.61 -2.55 | 0.18 -0.12 0.16 | 0.00 0.00 | -1.66 -1.68", "Si3 | 1.90 -2.40 -0.81 | -0.05 0.01 -0.04 | 0.00 0.00 | 3.34 3.34", "O11 | -2.70 3.29 -3.47 | -0.15 0.16 -0.27 | 0.00 0.00 | -1.70 -1.68", "Si4 | -4.37 3.58 -3.02 | 0.04 0.00 -0.10 | 0.00 0.00 | 3.33 3.35", "Si5 | -1.87 3.89 -4.92 | -0.01 0.01 -0.04 | 0.00 0.00 | 3.33 3.35", "O12 | -5.25 3.88 -4.30 | -0.10 0.13 0.03 | 0.00 0.00 | -1.67 -1.68", "Si6 | -6.77 3.73 -4.90 | -0.05 0.06 0.01 | 0.00 0.00 | 3.35 3.35"]}, "curves_in_HSE06": {"columns": "x | Q in u½Å | the cell's energy in eV above its own minimum, of P_Si–v_Si(+1) | of P_Si–v_Si(0). Brackets mark a point that the curve leaves out, as one charge's electrons are changing their state there or before it, and a dash one that wasn't obtained.", "points": ["-0.26 | -2.15 | 2.677 | (7.324)", "-0.21 | -1.73 | 1.460 | (6.053)", "-0.15 | -1.26 | 0.631 | (5.142)", "-0.11 | -0.93 | 0.303 | (4.743)", "0.00 | 0.00 | 0.000 | 4.163", "0.10 | 0.82 | 0.128 | 3.924", "0.20 | 1.65 | 0.390 | 3.730", "0.30 | 2.47 | 0.666 | 3.472", "0.40 | 3.29 | 0.897 | 3.099", "0.50 | 4.11 | 1.061 | 2.601", "0.60 | 4.94 | 1.163 | 2.002", "0.70 | 5.76 | 1.236 | 1.352", "0.80 | 6.58 | 1.334 | 0.723", "0.90 | 7.41 | 1.533 | 0.219", "1.00 | 8.23 | 1.917 | 0.000", "1.08 | 8.92 | (2.521) | 0.229", "1.13 | 9.32 | (3.075) | 0.636", "1.19 | 9.77 | (3.992) | 1.449", "1.24 | 10.18 | – | 2.662"]}, "host_crystal": {"primitive_cell_Å": ["4.9192 0.0000 0.0000", "-2.4596 4.2602 0.0000", "0.0000 0.0000 5.4160"], "supercell_matrix": [[-2, 1, 0], [-2, -3, 0], [2, 1, 2]], "nearest_image_Å": 13, "means_over_directions_in_r²SCAN": {"optical_permittivity": 2.4, "static_permittivity": 4.5, "mean_longitudinal_optical_phonon_meV": 124}, "masses_of_one_band_and_valley_in_HSE06": {"electron": {"density_of_states": 0.49, "harmonic_mean": 0.49}, "hole": {"density_of_states": 4.2, "harmonic_mean": 3.0}}}, "notes_on_the_results": {"notes_with_values_in_HSE06_unless_they_name_another_method": ["In HSE06, DD-r²SCAN, HISS and r²SCAN an atom moves by over 0.6 Å, so one straight vibration describes the change only roughly.", "In r²SCAN the relaxation energy of P_Si–v_Si(+1) is from a calculated point that the curves leave out, where the carrier has partly spread. The extended curve passes above it, at 1.93 eV, since the spreading lowers that point and the extension can overshoot, so the hole's barrier is rough.", "A level that involves a strongly relaxed state can depend on the cell. "]}, "run_times": ["HSE06 relaxation and search for lower electronic states in our DFT code, 3 runs (143 atoms): 20 to 30 s each on one H100.", "HSE06 in our DFT code: both charges' relaxations, the points of both curves, and the searches for lower electronic states (143 atoms): 262 s on one H100.", "HSE06 relaxation of the perfect supercell, and band edges in the primitive cell, in our DFT code (144 atoms): 15 s on one H200.", "HSE06 electron–phonon couplings with the band edges in our DFT code (143 atoms): 131 s on one H100.", "DD-r²SCAN in our DFT code: both charges' relaxations, the points of both curves, and the searches for lower electronic states (143 atoms): 407 s on one H100.", "DD-r²SCAN relaxation of the perfect supercell, and band edges in the primitive cell, in our DFT code (144 atoms): 14 s on one H200.", "HISS in our DFT code: both charges' relaxations, the points of both curves, and the searches for lower electronic states (143 atoms): 286 s on one H100.", "HISS relaxation of the perfect supercell, and band edges in the primitive cell, in our DFT code (144 atoms): 24 s on one H200.", "r²SCAN in our DFT code: both charges' relaxations, the points of both curves, and the searches for lower electronic states (143 atoms): 1,163 s on 32 vCPUs (AMD EPYC 9755).", "r²SCAN relaxation of the perfect supercell, and band edges in the primitive cell, in our DFT code (144 atoms): 10 s on 32 vCPUs (AMD EPYC)."]}